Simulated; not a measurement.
{"material": "amorphous SiO₂/largely crystalline HfO₂ with an oxide layer of 75% Ta and 25% P", "family": "dipole layers between amorphous silica and largely crystalline hafnia", "design": {"dopant": "Ta", "codopant": "P", "share": 25}, "added_cations_1e14_per_cm2": {"P": 1.81, "Ta": 5.44}, "method": "Learned potentials made this structure. NEP89 quenched the two films, and PET-MAD relaxed them, and then, with every mass set to 25 u, melted the middle of the stack at 5000 K, held it at 3200 K for 4.5 ps, cooled it to 1400 K in 9 ps and then to 100 K, and relaxed it. r²SCAN at 500 eV (PAW, Γ point, dipole correction) then relaxed it for up to 12 steps, towards 0.12 eV/Å. Atoms tagged 0 stayed where the potentials put them, and those tagged 2 moved as one body. The undoped stacks' and crystalline oxides' values were calculated beforehand in the DFT code, with the same PAW files. A threshold shift is the vacuum step of a blank, which is the same stack with a layer of HfO₂, less this stack's. In trials with P alone, no chain of bonds joined the silica to the hafnia in 3 of 16 cells. The shift of such a cell is that of two separate faces with the oxide between them, and not of a bonded gate stack.", "check_against_measurements": "This method missed its check: for six elements, differences between mean shifts were 0.32 V off, where 0.25 was allowed and predicting no change gives 0.44. That supports a large change's direction, and not its size. The other quantities are unchecked.", "limits": "There is no silicon channel, gate metal or fixed charge, and the layer was put at the interface by hand. The potentials have no explicit long-range electrostatics. PET-MAD's energies favour large dipoles more than r²SCAN's do, so it probably exaggerates differences between layers. The slab's free faces can set its gap. The melt's height is fixed by an assumed volume for each oxide, which the added thickness mostly repeats.", "note": "This is one small glass. Its step scatters from glass to glass by 0.6 to 1.2 V, depending on the layer, so only the mean of many is a prediction. A state's shares are as the DFT code divides it among the atoms, and another division would give other shares.", "zero_of_the_shifts": "The blank only adds HfO₂ to HfO₂, which should shift nothing, yet its vacuum step lies 0.26 ± 0.05 V from that of the stack with no layer, for an unknown cause. So the zero of these shifts is unsure by about that much, and those from the blank were mostly more negative than the measured ones. This layer's mean shift is negative from the blank and positive from the stack with no layer, so the calculation doesn't show which way it moves a threshold.", "threshold_shift_of_all_cells_V": {"mean": -0.209, "standard_error": 0.077, "cells": 125, "mean_from_the_stack_with_no_layer": 0.042}, "r2SCAN": {"vacuum_step_hafnia_less_silica_eV": -1.391, "slab_gap_eV": 3.076, "highest_filled_state_shares": {"O": 0.93, "Si": 0.07, "Hf": 0.0, "Ta": 0.0, "P": 0.0}, "lowest_empty_state_shares": {"O": 0.35, "Si": 0.0, "Hf": 0.09, "Ta": 0.55, "P": 0.01}, "threshold_shift_V": -0.168, "largest_force_left_eV_per_angstrom": 0.104, "dopants": {"P": {"effective_coordination_number": 3.97, "oxygen_bond_angstrom": 1.529, "share_of_its_oxygens_on_Si": 0.38, "share_of_its_oxygens_on_Hf": 0.38}, "Ta": {"effective_coordination_number": 5.2, "oxygen_bond_angstrom": 1.95, "share_of_its_oxygens_on_Si": 0.22, "share_of_its_oxygens_on_Hf": 0.59}}, "Si_O_Si_bridges": 43, "oxygens_on_one_Si": 10, "O_O_bonds": 0}, "structure_from_the_learned_potentials": {"cell_angstrom": [10.5, 10.5, 30.0], "elements": "O O Si O O O O Si Si O O Si O O O Si O O Si Si Si O O Si O O O Si O O Si Si O O O O O Si Si O O O Si Si O O Si O O Si O O O O O O O O O Si O Si Si O O O O Si Si O O Si O Hf O Hf O Hf Hf O O Hf Hf O O O O Hf O O O O O O O Hf O Hf O Hf O Hf O O Hf O O Hf O O O Hf O Hf O O O O O Hf O O O Hf O O O O Hf Hf O Hf Hf Hf O O O Hf O O O O O Hf O O O O O O Ta O O Ta O O O Ta Ta Ta O O O Ta O O O P P O O O", "tags": "0111010001010011100100100000110011000100101011101110101000011010111101111122111211212222112221121111121221112222222211111211121212211212222112221111111111111111111111111111", "positions_angstrom": [[2.293, 9.936, 7.244], [7.79, 0.727, 10.118], [6.397, 9.286, 13.757], [3.142, 4.068, 13.178], [10.026, 10.475, 7.449], [1.108, 5.829, 12.596], [7.614, 9.796, 6.14], [3.198, 8.731, 6.65], [0.568, 2.601, 8.717], [4.087, 1.603, 12.734], [9.346, 1.275, 5.352], [4.285, 0.214, 11.903], [1.461, 1.271, 8.725], [9.196, 4.045, 5.484], [5.665, 3.645, 12.673], [7.026, 7.179, 9.193], [5.941, 1.444, 16.98], [6.15, 9.936, 8.296], [1.002, 10.329, 8.144], [7.216, 4.0, 12.555], [3.392, 6.002, 7.526], [3.493, 7.612, 7.802], [7.446, 5.519, 12.061], [0.441, 7.893, 5.849], [5.853, 1.203, 6.334], [0.282, 7.858, 7.491], [1.754, 5.787, 7.592], [6.083, 5.442, 6.791], [8.352, 7.875, 8.97], [5.179, 0.368, 10.572], [0.398, 6.431, 8.301], [9.341, 2.633, 6.273], [6.149, 7.223, 10.531], [3.866, 3.221, 10.715], [2.081, 8.043, 5.577], [0.166, 2.857, 7.175], [4.703, 9.292, 6.168], [3.022, 4.235, 9.786], [6.062, 10.117, 6.679], [10.09, 9.16, 5.268], [2.296, 2.042, 17.348], [6.029, 2.026, 8.795], [5.141, 6.661, 14.454], [9.2, 10.286, 6.044], [0.968, 9.498, 9.573], [1.559, 3.696, 9.37], [1.531, 9.372, 11.089], [9.614, 5.577, 7.706], [0.39, 9.497, 12.236], [4.171, 3.155, 12.314], [9.706, 2.557, 9.596], [6.267, 6.156, 8.234], [5.583, 8.155, 14.81], [4.55, 5.86, 6.325], [2.793, 10.323, 11.434], [10.116, 6.56, 5.338], [7.469, 5.895, 6.018], [5.995, 3.833, 6.795], [8.076, 2.392, 7.253], [6.308, 0.587, 9.479], [5.098, 9.69, 12.827], [9.087, 5.544, 6.129], [8.772, 1.88, 10.722], [3.85, 4.76, 8.496], [2.129, 7.888, 11.308], [2.818, 5.546, 10.686], [5.109, 6.437, 12.84], [1.552, 6.417, 11.126], [6.465, 2.39, 7.277], [7.927, 3.02, 11.525], [0.448, 6.412, 9.915], [6.487, 6.838, 12.07], [9.826, 4.628, 21.009], [7.954, 0.65, 20.459], [4.637, 0.45, 22.722], [8.129, 1.712, 24.301], [6.431, 6.973, 20.588], [1.18, 5.452, 20.348], [3.063, 3.089, 19.138], [6.375, 2.863, 24.73], [4.867, 6.826, 18.635], [6.416, 2.782, 18.377], [9.875, 4.298, 23.199], [8.645, 5.371, 16.018], [4.636, 5.7, 22.717], [9.882, 0.421, 24.675], [1.126, 0.455, 22.718], [4.631, 6.959, 24.298], [3.014, 1.922, 20.803], [7.393, 7.14, 17.878], [9.885, 8.113, 24.728], [8.132, 8.428, 22.915], [4.634, 8.427, 22.91], [1.137, 3.187, 19.684], [1.15, 10.409, 18.977], [4.63, 1.712, 24.301], [6.251, 9.706, 20.914], [6.278, 8.41, 19.079], [10.042, 9.777, 21.108], [4.775, 5.592, 20.488], [6.276, 10.477, 15.028], [1.127, 1.712, 24.3], [2.605, 5.529, 18.751], [1.126, 3.179, 22.909], [1.128, 6.963, 24.295], [6.246, 9.505, 17.349], [8.012, 4.623, 18.847], [9.69, 3.246, 19.094], [6.386, 0.422, 24.673], [4.629, 3.174, 22.906], [2.878, 5.67, 24.661], [9.882, 9.55, 23.202], [8.125, 5.705, 22.718], [2.878, 4.293, 23.196], [8.126, 3.178, 22.911], [1.12, 5.703, 22.715], [6.408, 4.454, 21.119], [10.468, 5.203, 18.514], [8.22, 9.576, 19.216], [10.148, 8.805, 19.43], [1.408, 10.475, 16.168], [2.879, 8.11, 24.727], [2.722, 9.955, 21.159], [4.46, 0.328, 20.572], [3.445, 7.155, 20.747], [6.38, 5.67, 24.674], [9.12, 7.053, 19.724], [6.379, 8.112, 24.732], [0.813, 2.191, 15.919], [6.385, 9.545, 23.204], [8.137, 0.454, 22.72], [1.181, 0.978, 20.772], [7.97, 5.686, 20.702], [6.378, 4.297, 23.201], [4.134, 10.38, 16.315], [9.877, 2.864, 24.728], [2.879, 0.421, 24.669], [8.131, 6.96, 24.302], [2.878, 2.862, 24.726], [4.88, 3.986, 19.017], [9.758, 1.762, 20.633], [1.131, 8.43, 22.904], [9.876, 5.671, 24.671], [2.882, 9.546, 23.201], [4.15, 9.281, 19.033], [1.31, 4.047, 15.18], [9.706, 1.226, 11.829], [6.339, 5.692, 15.07], [10.054, 2.694, 17.217], [10.036, 9.158, 14.763], [0.764, 8.532, 15.968], [10.254, 1.349, 14.458], [7.813, 3.916, 14.133], [2.761, 0.056, 17.671], [7.817, 10.221, 13.326], [6.847, 3.74, 16.507], [6.142, 1.641, 20.157], [3.074, 7.437, 18.939], [8.966, 6.21, 17.776], [9.645, 0.013, 13.294], [2.288, 8.532, 17.411], [2.96, 4.529, 21.014], [3.727, 6.074, 14.967], [2.114, 5.351, 14.168], [7.156, 8.019, 12.897], [1.158, 7.449, 19.759], [10.067, 7.88, 17.328], [5.683, 0.047, 16.42], [7.386, 4.641, 15.448], [3.974, 1.214, 18.727], [1.329, 7.02, 15.081], [8.147, 1.93, 18.809]]}, "structure_after_r2SCAN": {"cell_angstrom": [10.5, 10.5, 30.0], "elements": "O O Si O O O O Si Si O O Si O O O Si O O Si Si Si O O Si O O O Si O O Si Si O O O O O Si Si O O O Si Si O O Si O O Si O O O O O O O O O Si O Si Si O O O O Si Si O O Si O Hf O Hf O Hf Hf O O Hf Hf O O O O Hf O O O O O O O Hf O Hf O Hf O Hf O O Hf O O Hf O O O Hf O Hf O O O O O Hf O O O Hf O O O O Hf Hf O Hf Hf Hf O O O Hf O O O O O Hf O O O O O O Ta O O Ta O O O Ta Ta Ta O O O Ta O O O P P O O O", "tags": "0111010001010011100100100000110011000100101011101110101000011010111101111122111211212222112221121111121221112222222211111211121212211212222112221111111111111111111111111111", "positions_angstrom": [[2.293, 9.936, 7.244], [7.749, 0.692, 10.111], [6.255, 9.215, 13.74], [3.057, 3.967, 13.132], [10.026, 10.475, 7.449], [1.039, 5.736, 12.532], [7.614, 9.796, 6.14], [3.198, 8.731, 6.65], [0.568, 2.601, 8.717], [4.084, 1.556, 12.702], [9.346, 1.275, 5.352], [4.214, 0.165, 11.87], [1.461, 1.271, 8.725], [9.196, 4.045, 5.484], [5.587, 3.651, 12.538], [7.024, 7.198, 9.176], [5.618, 1.295, 16.971], [6.15, 9.936, 8.296], [1.002, 10.329, 8.144], [7.139, 3.986, 12.431], [3.392, 6.002, 7.526], [3.493, 7.612, 7.802], [7.368, 5.513, 11.971], [0.441, 7.893, 5.849], [5.853, 1.203, 6.334], [0.282, 7.858, 7.491], [1.754, 5.787, 7.592], [6.083, 5.442, 6.791], [8.36, 7.866, 8.941], [5.117, 0.33, 10.542], [0.398, 6.431, 8.301], [9.341, 2.633, 6.273], [6.129, 7.298, 10.498], [3.782, 3.165, 10.667], [2.081, 8.043, 5.577], [0.166, 2.857, 7.175], [4.703, 9.292, 6.168], [2.992, 4.238, 9.768], [6.062, 10.117, 6.679], [10.09, 9.16, 5.268], [2.093, 1.815, 17.232], [6.029, 2.026, 8.795], [5.016, 6.567, 14.375], [9.2, 10.286, 6.044], [0.954, 9.479, 9.554], [1.52, 3.725, 9.36], [1.46, 9.346, 11.087], [9.614, 5.577, 7.706], [0.266, 9.452, 12.174], [4.106, 3.1, 12.258], [9.705, 2.506, 9.584], [6.267, 6.156, 8.234], [5.456, 8.048, 14.774], [4.55, 5.86, 6.325], [2.701, 10.319, 11.44], [10.116, 6.56, 5.338], [7.469, 5.895, 6.018], [5.995, 3.833, 6.795], [8.076, 2.392, 7.253], [6.268, 0.579, 9.477], [4.971, 9.593, 12.784], [9.087, 5.544, 6.129], [8.731, 1.856, 10.686], [3.85, 4.76, 8.496], [2.072, 7.871, 11.34], [2.814, 5.556, 10.666], [5.021, 6.41, 12.752], [1.527, 6.394, 11.115], [6.465, 2.39, 7.277], [7.87, 3.044, 11.386], [0.429, 6.403, 9.908], [6.414, 6.833, 12.024], [9.58, 4.338, 20.903], [7.7, 0.374, 20.345], [4.389, 0.128, 22.612], [7.881, 1.39, 24.191], [6.18, 6.69, 20.491], [0.954, 5.205, 20.25], [2.834, 2.801, 19.079], [6.127, 2.541, 24.62], [4.616, 6.544, 18.553], [6.253, 2.636, 18.297], [9.627, 3.976, 23.089], [8.472, 5.173, 15.93], [4.388, 5.378, 22.607], [9.634, 0.1, 24.566], [0.878, 0.133, 22.608], [4.383, 6.638, 24.189], [2.786, 1.635, 20.756], [7.153, 6.876, 17.773], [9.637, 7.791, 24.618], [7.884, 8.106, 22.805], [4.386, 8.105, 22.8], [0.907, 2.88, 19.586], [0.89, 10.175, 18.877], [4.382, 1.39, 24.192], [6.023, 9.422, 20.816], [6.039, 8.136, 18.975], [9.809, 9.472, 21.015], [4.529, 5.313, 20.385], [6.108, 10.37, 15.029], [0.879, 1.391, 24.19], [2.359, 5.277, 18.651], [0.878, 2.857, 22.799], [0.88, 6.641, 24.185], [6.043, 9.365, 17.331], [7.766, 4.355, 18.736], [9.465, 2.975, 19.03], [6.138, 0.1, 24.563], [4.381, 2.852, 22.797], [2.631, 5.348, 24.551], [9.634, 9.228, 23.092], [7.877, 5.384, 22.608], [2.63, 3.971, 23.086], [7.879, 2.856, 22.801], [0.873, 5.381, 22.605], [6.178, 4.162, 20.999], [10.229, 4.957, 18.45], [7.998, 9.303, 19.12], [9.92, 8.56, 19.326], [1.164, 10.267, 16.064], [2.631, 7.788, 24.617], [2.477, 9.649, 21.037], [4.221, 0.03, 20.479], [3.147, 6.833, 20.677], [6.132, 5.348, 24.564], [8.872, 6.796, 19.631], [6.131, 7.79, 24.622], [0.627, 2.069, 15.846], [6.137, 9.223, 23.094], [7.889, 0.133, 22.61], [0.948, 0.712, 20.688], [7.727, 5.418, 20.601], [6.13, 3.975, 23.091], [3.92, 10.142, 16.251], [9.629, 2.542, 24.618], [2.631, 0.099, 24.559], [7.883, 6.638, 24.193], [2.63, 2.54, 24.616], [4.633, 3.718, 18.927], [9.514, 1.473, 20.553], [0.884, 8.108, 22.795], [9.628, 5.349, 24.561], [2.634, 9.224, 23.092], [3.952, 8.965, 18.959], [1.15, 3.908, 15.108], [9.606, 1.21, 11.842], [6.182, 5.545, 14.971], [9.85, 2.512, 17.13], [9.794, 8.969, 14.644], [0.506, 8.348, 15.864], [10.059, 1.19, 14.431], [7.694, 3.817, 14.007], [2.49, -0.194, 17.562], [7.623, 10.216, 13.273], [6.656, 3.529, 16.347], [5.896, 1.358, 20.014], [2.832, 7.191, 18.867], [8.76, 5.986, 17.692], [9.465, -0.095, 13.234], [2.017, 8.304, 17.343], [2.718, 4.223, 20.898], [3.59, 5.991, 14.872], [1.986, 5.221, 14.116], [7.084, 7.968, 12.916], [0.908, 7.191, 19.658], [9.818, 7.647, 17.218], [5.452, -0.11, 16.398], [7.215, 4.475, 15.337], [3.647, 0.898, 18.674], [1.15, 6.865, 14.999], [7.928, 1.663, 18.708]]}, "run_times": ["melt and quench of 2 cells with the learned potential PET-MAD, 64 runs (172 atoms): 3,131 to 8,071 s each on 4 vCPUs (AMD EPYC).", "r²SCAN relaxation, 128 runs (172 atoms): 114 to 1,486 s each on 16 vCPUs (AMD EPYC, Intel Xeon).", "HSE06 single point, 4 runs (172 atoms): 612 to 1,026 s each on 16 vCPUs (AMD EPYC, Intel Xeon)."]}